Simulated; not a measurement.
{"formula": "C2H7O2N3", "space_group": "P-1", "property": "effective masses", "method": {"name": "r²SCAN+rVV10 without spin–orbit coupling or phonons, as the bare bands' conductivity masses, averaged over each edge's carriers at 300 K", "program": "The DFT code and BoltzTraP2 26.3.1"}, "notes": ["A carrier's mass is the harmonic mean over directions.", "The distance to the next band is the least at one k-point, among the states within 0.1 eV of the edge.", "Coordinates of k are in the reciprocal axes of the conventional cell.", "The remaining notes are on the crystal's structure and ground state.", "In a crystal of molecules, the gap in r²SCAN+rVV10 was typically 35 to 45% narrower than by G₀W₀ in our tests."], "structure": {"cell": {"a": 4.235, "b": 6.258, "c": 8.407, "alpha": 106.53, "beta": 93.26, "gamma": 95.53}, "sites": [["C", "2i", 0.0546, 0.3334, 0.3093], ["C", "2i", 0.0997, 0.8782, 0.6607], ["H", "2i", 0.0077, 0.7803, 0.9493], ["H", "2i", 0.0764, 0.0077, 0.3476], ["H", "2i", 0.1117, 0.5422, 0.6844], ["H", "2i", 0.2006, 0.8342, 0.5399], ["H", "2i", 0.2557, 0.408, 0.4014], ["H", "2i", 0.2672, 0.4382, 0.1238], ["H", "2i", 0.3527, 0.1801, 0.1313], ["O", "2i", 0.3108, 0.7133, 0.098], ["O", "2i", 0.3968, 0.2602, 0.6724], ["N", "2i", 0.1765, 0.2871, 0.1421], ["N", "2i", 0.3446, 0.9854, 0.7954], ["N", "2i", 0.4719, 0.1767, 0.7868]], "relaxed_in": "r²SCAN+rVV10", "starting_structure": "a measured one from the Crystallography Open Database"}, "values": {"electron_mass_mₑ": 3.5, "electron_masses_by_direction_mₑ": {"at 12° from [111]": 2.3, "at 27° from [10−1]": 3.1, "at 13° from b": 10}, "electron_density_of_states_mass_mₑ": 3.9, "effective_density_of_conduction_states_at_300_K_per_cm3": 2e+20, "conduction_bottom_at": "zone-boundary point k = (0.5, −0.5, 0)", "distance_to_the_next_conduction_band_eV": 0.24, "hole_mass_mₑ": 4.3, "hole_masses_by_direction_mₑ": {"at 13° from the normal to the bc plane": 2.4, "at 14° from [1−1−1]": 4.6, "at 10° from [01−1]": 14}, "hole_density_of_states_mass_mₑ": 6.1, "effective_density_of_valence_states_at_300_K_per_cm3": 3.8e+20, "valence_top_at": "near k = (0.47, 0.37, −0.23)", "distance_to_the_next_valence_band_eV": 0.18}, "ground_state": {"method": "r²SCAN+rVV10", "program": "dft", "energy_above_hull_meV_per_atom": 371, "magnetic_order": "none"}, "notes_on_the_results": {"notes": ["The remaining notes are on the crystal's structure and ground state.", "Its volume ends 5% smaller than in the measured structure from which it began. The calculation leaves out thermal and zero-point expansion."], "on_the_method": {"known_error": "We have no test on crystals of molecules or on bands as narrow as its electrons' and holes', whose masses depend strongly on the functional, and whose real carriers often hop as small polarons."}}, "run_times": {"this_property": ["r²SCAN+rVV10 single point with band energies, 5 runs (28 atoms, 60 k-points): from 5 s (bands at 1 k-point) to 12 s (bands at 320 k-points) on 16 vCPUs (AMD EPYC), summing to 42 s.", "BoltzTraP2, band interpolation and Boltzmann transport (28 atoms, 6 bands, 394 irreducible k-points): 5 s on 4 vCPUs (AMD EPYC).", "Together these used 12 vCPU-minutes."]}}